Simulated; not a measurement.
{"material": "amorphous SiO₂/largely crystalline HfO₂ with an oxide layer of Y, at 10.9×10¹⁴ cations/cm²", "family": "thinner and thicker dipole layers between amorphous silica and largely crystalline hafnia", "design": {"dopant": "Y", "codopant": null, "share": 50, "cations": 12}, "added_cations_1e14_per_cm2": {"Y": 10.88}, "method": "Learned potentials made this structure. NEP89 quenched the two films, and PET-MAD relaxed them, and then, with every mass set to 25 u, melted the middle of the stack at 5000 K, held it at 3200 K for 4.5 ps, cooled it to 1400 K in 9 ps and then to 100 K, and relaxed it. r²SCAN at 500 eV (PAW, Γ point, dipole correction) then relaxed it for up to 12 steps, towards 0.12 eV/Å. Atoms tagged 0 stayed where the potentials put them, and those tagged 2 moved as one body. The undoped stacks' and crystalline oxides' values were calculated beforehand in the DFT code, with the same PAW files. A threshold shift is the vacuum step of a blank, which is the same stack with a layer of HfO₂, less this stack's. The blank's layer has as many cations as this one. What HSE06 adds to the blank is taken from a blank with eight. No cell was tested for whether bonds still join the silica to the hafnia.", "check_against_measurements": "At this dose the method failed its check. With La, Al and Y, mean shifts from the blank were 0.37 V off, where predicting no shift gives 0.29, though the three came out in the measured order. From the stack with no layer, which wasn't the check's zero, they were 0.20 V off. The measured values were interpolated or scaled from other doses, and the other elements and quantities are unchecked at this one. Measured with Y alone, in other stacks: −0.14 V for 0.1 nm of its oxide, and −0.22 V for 0.7 nm (Zheng et al., IEEE Transactions on Electron Devices, 2022).", "limits": "There is no silicon channel, gate metal or fixed charge, and the layer was put at the interface by hand. The potentials have no explicit long-range electrostatics. PET-MAD's energies favour large dipoles more than r²SCAN's do, so it probably exaggerates differences between layers. The slab's free faces can set its gap. The melt's height is fixed by an assumed volume for each oxide, which the added thickness mostly repeats.", "note": "This is one small glass. Its step scatters from glass to glass by 0.6 to 1.2 V, depending on the layer, so only the mean of many is a prediction. A state's shares are as the DFT code divides it among the atoms, and another division would give other shares.", "zero_of_the_shifts": "The blank only adds HfO₂ to HfO₂, which should shift nothing, yet its vacuum step lies 0.41 ± 0.05 V from that of the stack with no layer, for an unknown cause. So the zero of these shifts is unsure by about that much, and those from the blank were mostly more negative than the measured ones.", "threshold_shift_of_all_cells_V": {"mean": -0.667, "standard_error": 0.079, "cells": 128, "mean_from_the_stack_with_no_layer": -0.257}, "r2SCAN": {"vacuum_step_hafnia_less_silica_eV": 0.783, "slab_gap_eV": 3.299, "highest_filled_state_shares": {"O": 0.95, "Si": 0.0, "Hf": 0.05, "Y": 0.0}, "lowest_empty_state_shares": {"O": 0.7, "Si": 0.22, "Hf": 0.02, "Y": 0.07}, "threshold_shift_V": -2.706, "largest_force_left_eV_per_angstrom": 0.059, "dopants": {"Y": {"effective_coordination_number": 5.27, "oxygen_bond_angstrom": 2.273, "share_of_its_oxygens_on_Si": 0.32, "share_of_its_oxygens_on_Hf": 0.6}}, "Si_O_Si_bridges": 43, "oxygens_on_one_Si": 10, "O_O_bonds": 0}, "structure_from_the_learned_potentials": {"cell_angstrom": [10.5, 10.5, 31.0], "elements": "O O O O O O Si O Si Si Si O O O O O Si Si Si O O O O O O Si Si Si O O O Si O O O O Si O O O O Si O O O O Si Si O O Si Si O O Si O O O O O Si Si Si Si O O O Si O O O Si O O Hf O O Hf Hf Hf O O O Hf O O O O Hf O O O Hf O O Hf O O O O Hf O Hf O O Hf O O O O O O Hf Hf Hf O Hf Hf O O O Hf Hf O Hf O O O Hf O Hf O O O O O O O O Hf Hf O O Hf O Y O Y Y Y Y Y O O Y O O O O Y O O Y Y O O O O O Y O Y O O", "tags": "010001100100101110101101100111011110100001101111011100001100000110101010222211121121122122122121222111221222211122111111122211121211212121222211111111111111111111111111111111", "positions_angstrom": [[2.609, 7.785, 8.479], [8.128, 3.525, 12.781], [5.663, 5.964, 8.696], [4.306, 8.141, 6.531], [8.296, 1.01, 6.367], [8.379, 8.763, 11.932], [9.016, 2.522, 11.883], [8.242, 5.737, 7.691], [5.286, 4.387, 8.63], [0.673, 6.151, 11.314], [10.488, 8.053, 6.645], [6.395, 3.799, 7.62], [2.907, 3.666, 11.757], [2.153, 3.563, 5.911], [5.177, 3.789, 10.123], [1.157, 7.512, 10.618], [1.213, 7.257, 14.09], [8.825, 5.439, 6.204], [1.308, 8.284, 9.223], [3.838, 4.085, 7.968], [5.216, 0.592, 10.774], [3.623, 9.672, 15.156], [0.274, 1.742, 6.201], [10.006, 10.333, 10.766], [8.145, 1.06, 11.87], [6.728, 1.001, 6.698], [0.624, 3.317, 6.445], [4.906, 0.934, 12.325], [7.722, 6.992, 9.98], [9.386, 3.109, 10.362], [6.477, 1.127, 8.326], [5.935, 0.09, 9.434], [1.324, 6.152, 12.802], [7.337, 9.9, 9.919], [5.011, 5.212, 12.312], [6.797, 8.0, 7.715], [0.353, 3.439, 9.62], [1.538, 8.068, 6.127], [9.853, 0.628, 8.395], [2.889, 5.972, 6.456], [6.051, 10.086, 6.274], [2.648, 10.072, 13.915], [1.092, 1.978, 9.872], [4.785, 4.361, 5.551], [5.139, 2.568, 12.409], [0.833, 4.809, 10.403], [4.468, 3.859, 11.597], [0.416, 0.524, 9.605], [9.567, 6.902, 5.907], [0.218, 4.056, 14.724], [8.423, 10.162, 11.063], [8.216, 7.189, 11.482], [9.976, 4.324, 5.875], [4.895, 9.647, 8.595], [7.15, 6.618, 8.508], [6.222, 2.207, 5.714], [3.467, 0.215, 12.631], [1.587, 8.832, 13.559], [7.487, 4.775, 5.442], [0.604, 3.731, 7.999], [3.409, 4.463, 6.434], [5.507, 8.925, 7.277], [6.265, 3.812, 6.0], [5.893, 6.048, 13.368], [1.527, 9.887, 9.355], [0.049, 7.833, 8.297], [10.375, 2.084, 12.654], [2.859, 7.511, 6.895], [9.579, 6.317, 11.686], [9.984, 9.557, 6.296], [8.176, 9.7, 15.103], [9.77, 0.587, 6.788], [8.98, 3.5, 23.544], [1.987, 8.751, 23.551], [7.23, 10.164, 24.03], [3.73, 1.105, 25.558], [3.836, 1.79, 17.689], [6.536, 8.756, 18.288], [8.929, 9.494, 21.138], [5.482, 2.252, 25.132], [5.226, 10.149, 19.522], [8.61, 5.372, 16.151], [3.736, 8.796, 25.509], [0.443, 5.196, 19.919], [1.824, 3.104, 17.274], [1.984, 6.029, 23.742], [7.233, 6.355, 25.554], [6.846, 2.449, 19.994], [7.232, 4.914, 24.028], [1.983, 3.501, 23.547], [8.499, 9.192, 17.785], [5.485, 3.498, 23.545], [3.732, 10.164, 24.033], [7.099, 4.746, 21.915], [8.982, 8.749, 23.548], [5.528, 1.494, 18.751], [0.234, 6.355, 25.556], [5.481, 0.777, 23.744], [7.233, 1.106, 25.554], [1.84, 0.759, 19.12], [2.382, 2.647, 19.279], [8.323, 1.792, 15.139], [8.981, 2.252, 25.129], [3.734, 3.547, 25.503], [8.955, 4.635, 19.747], [1.984, 7.5, 25.134], [1.983, 0.779, 23.743], [0.232, 1.107, 25.556], [3.734, 6.353, 25.554], [3.768, 9.844, 21.795], [4.384, 7.71, 18.828], [9.158, 0.609, 20.087], [0.232, 10.166, 24.032], [3.733, 4.914, 24.028], [8.904, 2.546, 19.784], [5.602, 4.978, 19.619], [5.575, 9.101, 21.474], [3.794, 3.557, 16.533], [4.214, 2.396, 20.188], [10.156, 7.216, 14.609], [0.315, 9.59, 21.901], [5.483, 7.501, 25.13], [1.982, 2.252, 25.132], [0.232, 8.797, 25.507], [5.518, 3.691, 21.334], [0.396, 5.578, 21.879], [7.214, 10.19, 22.0], [8.982, 0.776, 23.741], [4.002, 6.14, 20.131], [5.481, 8.749, 23.545], [8.479, 0.502, 16.804], [5.355, 7.171, 21.25], [5.483, 6.026, 23.739], [0.47, 3.139, 19.897], [7.23, 8.798, 25.504], [9.706, 7.558, 20.717], [7.232, 3.548, 25.506], [3.983, 4.869, 21.818], [0.23, 3.548, 25.503], [0.232, 4.916, 24.029], [8.983, 7.501, 25.133], [8.983, 6.028, 23.742], [5.844, 3.197, 16.69], [0.886, 7.587, 21.979], [1.672, 0.814, 14.37], [9.836, 0.38, 14.137], [2.465, 4.786, 19.504], [10.256, 3.939, 16.838], [1.779, 3.05, 13.51], [6.424, 5.409, 16.965], [6.071, 9.224, 14.77], [9.425, 7.307, 16.988], [2.196, 6.788, 15.218], [5.821, 7.98, 16.544], [6.498, 2.701, 14.423], [8.913, 2.33, 17.834], [5.896, 0.551, 13.535], [6.462, 5.046, 14.537], [4.227, 5.451, 16.852], [9.034, 5.27, 14.016], [5.291, 7.435, 13.838], [2.202, 7.407, 20.584], [1.988, 0.46, 16.846], [3.57, 7.609, 16.633], [6.463, 0.261, 17.345], [2.243, 9.026, 17.628], [3.641, 3.083, 14.701], [10.407, 0.328, 16.263], [7.268, 8.53, 20.201], [2.864, 9.43, 19.733], [7.501, 6.822, 18.231], [7.56, 6.268, 20.43], [0.196, 5.87, 17.989], [7.337, 6.462, 12.619]]}, "structure_after_r2SCAN": {"cell_angstrom": [10.5, 10.5, 31.0], "elements": "O O O O O O Si O Si Si Si O O O O O Si Si Si O O O O O O Si Si Si O O O Si O O O O Si O O O O Si O O O O Si Si O O Si Si O O Si O O O O O Si Si Si Si O O O Si O O O Si O O Hf O O Hf Hf Hf O O O Hf O O O O Hf O O O Hf O O Hf O O O O Hf O Hf O O Hf O O O O O O Hf Hf Hf O Hf Hf O O O Hf Hf O Hf O O O Hf O Hf O O O O O O O O Hf Hf O O Hf O Y O Y Y Y Y Y O O Y O O O O Y O O Y Y O O O O O Y O Y O O", "tags": "010001100100101110101101100111011110100001101111011100001100000110101010222211121121122122122121222111221222211122111111122211121211212121222211111111111111111111111111111111", "positions_angstrom": [[2.609, 7.785, 8.479], [8.263, 3.442, 12.773], [5.663, 5.964, 8.696], [4.306, 8.141, 6.531], [8.296, 1.01, 6.367], [8.424, 8.721, 11.884], [9.104, 2.427, 11.857], [8.242, 5.737, 7.691], [5.286, 4.387, 8.63], [0.728, 6.132, 11.273], [10.488, 8.053, 6.645], [6.395, 3.799, 7.62], [2.982, 3.568, 11.71], [2.153, 3.563, 5.911], [5.227, 3.757, 10.104], [1.18, 7.524, 10.61], [1.335, 7.172, 14.034], [8.825, 5.439, 6.204], [1.312, 8.292, 9.219], [3.838, 4.085, 7.968], [5.288, 0.548, 10.776], [3.715, 9.571, 15.123], [0.274, 1.742, 6.201], [10.043, 10.269, 10.722], [8.16, 1.028, 11.754], [6.728, 1.001, 6.698], [0.624, 3.317, 6.445], [5.006, 0.884, 12.334], [7.738, 6.97, 9.965], [9.453, 3.08, 10.353], [6.477, 1.127, 8.326], [5.969, 0.064, 9.426], [1.404, 6.1, 12.732], [7.374, 9.841, 9.851], [5.068, 5.16, 12.292], [6.797, 8.0, 7.715], [0.403, 3.421, 9.616], [1.538, 8.068, 6.127], [9.853, 0.628, 8.395], [2.889, 5.972, 6.456], [6.051, 10.086, 6.274], [2.755, 9.979, 13.882], [1.146, 1.957, 9.833], [4.785, 4.361, 5.551], [5.246, 2.514, 12.39], [0.903, 4.799, 10.359], [4.541, 3.795, 11.597], [0.441, 0.516, 9.586], [9.567, 6.902, 5.907], [0.346, 3.941, 14.615], [8.453, 10.112, 11.005], [8.263, 7.14, 11.463], [9.976, 4.324, 5.875], [4.895, 9.647, 8.595], [7.15, 6.618, 8.508], [6.222, 2.207, 5.714], [3.572, 0.141, 12.608], [1.687, 8.748, 13.501], [7.487, 4.775, 5.442], [0.604, 3.731, 7.999], [3.409, 4.463, 6.434], [5.507, 8.925, 7.277], [6.265, 3.812, 6.0], [5.97, 5.983, 13.351], [1.551, 9.892, 9.298], [0.049, 7.833, 8.297], [10.456, 1.907, 12.568], [2.859, 7.511, 6.895], [9.637, 6.284, 11.623], [9.984, 9.557, 6.296], [8.288, 9.521, 14.969], [9.77, 0.587, 6.788], [9.296, 3.139, 23.393], [2.303, 8.39, 23.4], [7.546, 9.803, 23.878], [4.046, 0.744, 25.407], [4.044, 1.531, 17.586], [6.723, 8.455, 18.187], [9.228, 9.131, 20.978], [5.798, 1.891, 24.981], [5.488, 9.849, 19.418], [8.77, 5.134, 16.073], [4.052, 8.435, 25.358], [0.677, 4.915, 19.784], [1.966, 2.779, 17.184], [2.299, 5.668, 23.59], [7.549, 5.994, 25.402], [7.097, 2.11, 19.852], [7.548, 4.553, 23.877], [2.299, 3.14, 23.396], [8.681, 8.927, 17.674], [5.801, 3.137, 23.394], [4.047, 9.803, 23.882], [7.414, 4.373, 21.742], [9.298, 8.388, 23.396], [5.723, 1.179, 18.66], [0.55, 5.994, 25.405], [5.797, 0.416, 23.593], [7.548, 0.745, 25.403], [2.065, 0.472, 19.056], [2.598, 2.363, 19.203], [8.552, 1.593, 15.062], [9.297, 1.891, 24.978], [4.049, 3.186, 25.352], [9.216, 4.316, 19.501], [2.3, 7.139, 24.982], [2.298, 0.418, 23.592], [0.548, 0.746, 25.405], [4.05, 5.992, 25.403], [4.072, 9.501, 21.677], [4.664, 7.43, 18.734], [9.426, 0.279, 19.956], [0.548, 9.805, 23.881], [4.048, 4.553, 23.877], [9.17, 2.223, 19.688], [5.874, 4.654, 19.441], [5.875, 8.746, 21.348], [3.935, 3.301, 16.454], [4.458, 2.078, 20.081], [10.292, 7.117, 14.575], [0.637, 9.216, 21.702], [5.799, 7.14, 24.978], [2.298, 1.891, 24.98], [0.547, 8.436, 25.356], [5.812, 3.339, 21.212], [0.681, 5.23, 21.742], [7.528, 9.831, 21.848], [9.298, 0.415, 23.59], [4.282, 5.805, 19.998], [5.796, 8.388, 23.394], [8.668, 0.229, 16.708], [5.658, 6.814, 21.105], [5.799, 5.665, 23.588], [0.705, 2.839, 19.848], [7.546, 8.436, 25.353], [10.01, 7.172, 20.524], [7.548, 3.187, 25.355], [4.285, 4.534, 21.661], [0.545, 3.187, 25.352], [0.548, 4.555, 23.878], [9.299, 7.14, 24.982], [9.299, 5.667, 23.591], [6.005, 2.989, 16.496], [1.186, 7.223, 21.876], [1.766, 0.703, 14.326], [9.982, 0.129, 14.045], [2.703, 4.478, 19.371], [10.399, 3.694, 16.738], [1.863, 2.886, 13.459], [6.555, 5.2, 16.881], [6.167, 9.144, 14.807], [9.641, 7.054, 16.941], [2.359, 6.676, 15.104], [6.003, 7.692, 16.44], [6.725, 2.563, 14.384], [9.18, 2.005, 17.741], [6.005, 0.476, 13.522], [6.56, 4.961, 14.483], [4.333, 5.198, 16.813], [9.164, 5.18, 13.968], [5.361, 7.374, 13.802], [2.498, 7.066, 20.481], [2.132, 0.19, 16.814], [3.749, 7.351, 16.565], [6.617, -0.037, 17.164], [2.461, 8.75, 17.59], [3.707, 2.923, 14.619], [10.57, -0.072, 16.15], [7.545, 8.196, 20.063], [3.073, 9.14, 19.693], [7.714, 6.554, 18.106], [7.811, 5.924, 20.27], [0.454, 5.596, 17.837], [7.409, 6.391, 12.588]]}, "run_times": ["melt and quench of 2 cells with the learned potential PET-MAD, 64 runs (174 atoms): 2,222 to 5,512 s each on 4 vCPUs (AMD EPYC, Intel Xeon).", "r²SCAN relaxation, 128 runs (174 atoms): 111 to 937 s each on 16 vCPUs (AMD EPYC, Intel Xeon).", "HSE06 single point, 4 runs (174 atoms): 446 to 554 s each on 16 vCPUs (AMD EPYC)."]}